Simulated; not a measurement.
{"formula": "ScAm2TaO7", "space_group": "Imma", "property": "magnetic ordering temperature, exchange couplings and magnons", "method": {"name": "r²SCAN fit to collinear orders' energies, with a classical Monte Carlo", "program": "The DFT code and UppASD 6.0.2", "known_error": "Our tests had too few crystals with such spins to give its error."}, "notes": ["The couplings are from the energies of collinear orders, with the relaxed crystal held. 23 runs were made, in cells of up to 44 atoms. The k-meshes have 32 to 64 points.", "The Curie–Weiss temperature is much rougher than an ordering temperature, and can have the wrong sign where couplings compete.", "With the same couplings, quantum spins S would have mean-field and Curie–Weiss temperatures (S + 1)/S times as large as these classical ones.", "An element's sites are numbered as they come in the structure.", "The remaining notes are on the crystal's structure and ground state.", "Nearly all the compounds of Am from which the hull is built are copies of like elements' compounds, so a missing competing phase is likelier than usual.", "A partly filled 5f shell has several states in r²SCAN, and a calculation can end in one that is up to 0.1 eV per atom above the lowest, with another gap and another ranking of the magnetic orders. In our tests against measurement, r²SCAN bound trivalent americium too weakly, by about 0.8 eV for each Am atom, and tetravalent by 0.4. So it can make americium divalent where it really isn't.", "The ground state's moments on americium are the spins alone, without the orbital moments that spin–orbit coupling brings. In trivalent americium, the usual kind, the orbital moment cancels the spin, so americium may really have no moment.", "r²SCAN puts the filled 5f levels of americium too high and the empty ones too low, so the real gap may be much wider than r²SCAN's, as it was by 1.5 to 2 eV in our tests of three dioxides.", "The ground state's two gaps alone don't show whether spin–orbit coupling has inverted the bands.", "r²SCAN can choose the wrong magnetic order, or give one to a crystal that really has none."], "structure": {"cell": {"a": 7.368, "b": 7.509, "c": 10.513}, "sites": [["Sc", "4c", 0.25, 0.25, 0.25], ["Am", "4a", 0, 0, 0], ["Am", "4d", 0.25, 0.25, 0.75], ["Ta", "4b", 0, 0, 0.5], ["O", "4e", 0, 0.25, 0.1521], ["O", "4e", 0, 0.25, 0.5648], ["O", "4e", 0, 0.25, 0.8712], ["O", "16j", 0.1976, 0.0351, 0.3753]], "relaxed_in": "r²SCAN", "starting_structure": "a guess, made by putting other elements into another crystal's structure, with its cell estimated from like compounds, by learned potentials and a fit to DFT's volumes"}, "values": {"curie_temperature_K": null}, "ground_state": {"method": "r²SCAN", "program": "dft", "energy_above_hull_meV_per_atom": 0, "magnetic_order": "ferromagnetic"}, "notes_on_the_results": {"notes": ["Because of the f moments of Am, none of the figures below is given as a value.", "They are fitted to E = −Σ J e·e over pairs of unit vectors, so a positive J favours parallel spins. There are 13 couplings, out to 7.4 Å, which take in those of longer bonds. Of the couplings, 7 are too small to tell from none, and taken as none. The fit misses the energies by 0.05 meV per spin, where those energies span 15 meV per spin. The spins are Am1 6.0 and Am2 6.0 μB, by the orders' net moments. Spin–orbit coupling is left out, and the functional describes the f moments of Am badly, so what follows may be far from the truth.", "The chief couplings in meV, each with the first atom's number of such neighbours: Am2–Am2 +6.53 (2 at 3.68 Å), +0.19 (4 at 7.44 Å); Am1–Am2 +3.56 (4 at 3.72 Å); Am1–Am1 +0.87 (2 at 3.75 Å), −0.07 (4 at 6.42 Å), +0.26 (2 at 7.37 Å).", "All of one atom's couplings add up to: Am1 +16.2, Am2 +28.1 meV.", "In the model this order is stable against every small turn, so no spiral, canting or other order lies lower.", "In a classical Monte Carlo (UppASD) it orders at 57 K, against 90 K in mean field. The Curie–Weiss temperature is +86 K for these classical spins.", "Magnons, by UppASD's linear spin-wave theory without anisotropy: their band is 14 meV wide, and the stiffness D of ħω = Dq² is 17 meV Å², the geometric mean of three principal values that run from 11 to 26. That is an exchange stiffness A of 0.57 pJ/m."]}, "run_times": {"this_property": ["r²SCAN single point, 21 runs (spin-polarised): from 39 s (22 atoms, 4×4×4 k-mesh) to 3.4 min (44 atoms, 32 k-points) on 16 vCPUs, summing to 30 min.", "r²SCAN single point, 2 runs (22 atoms, 4×4×4 k-mesh, spin-polarised): 1.9 to 2.1 min each on 4 vCPUs (Intel Xeon).", "UppASD, classical Heisenberg Monte Carlo temperature scan with the model's ground state and spin waves (4 spins and 22 couplings per cell, supercells of some thousands of spins): 18 s on 16 vCPUs (AMD EPYC).", "Together these used 8.4 vCPU-hours."]}}